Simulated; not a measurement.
{"formula": "K2S", "space_group": "Fm-3m", "property": "relaxed structure and ground state", "method": {"name": "BEEF-vdW", "program": "VASP 6.6.1", "in_general": "The crystal is relaxed with density functional theory in VASP, a plane-wave PAW code, using BEEF-vdW, a nonlocal van der Waals functional that was trained on molecules, solids and surfaces, with spin. DFT starts from a learned potential's guess (PET-MAD or PET-OMat) where that lies near the starting structure, and from the starting structure too where the guess goes far. A few collinear magnetic orders are tried wherever a moment survives, and the relaxation keeps the starting symmetry unless such an order lowers it. All this is at 0 K, for perfectly ordered crystals, without zero-point energy, spin–orbit coupling or a Hubbard U. VASP gives the energies, forces and stresses, and our own optimiser moves the atoms and the cell, with the stress corrected for the finite cutoff."}, "values": {"volume_Å3_per_atom": 35.47, "density_g_per_cm3": 1.72, "formation_energy_eV_per_atom": -1.13, "band_gap_eV": 2.29, "least_direct_gap_eV": 2.43, "magnetic_order": "none"}, "structure": {"cell": {"a": 7.522}, "sites": [["K", "8c", 0.25, 0.25, 0.25], ["S", "4a", 0, 0, 0]], "relaxed_in": "BEEF-vdW", "starting_structure": "a measured one from the Crystallography Open Database", "before_relaxation": {"space_group": "Fm-3m", "cell": {"a": 7.391}, "sites": [["K", "8c", 0.25, 0.25, 0.25], ["S", "4a", 0, 0, 0]]}}, "measured": ["Measured at an unlisted temperature: a = 7.391 Å (Zintl et al., Zeitschrift für Elektrochemie und angewandte physikalische Chemie 40, 588, 1934; COD 1011375). Cells that old were often given in kX units, and so may be 0.2% too short. The relaxed volume is 5.4% larger."], "notes_on_the_results": {"notes": ["Relaxed K₂S: space group Fm-3m, 3 atoms in the primitive cell, 35.47 Å³ per atom, 1.72 g/cm³", "Neighbours: K has 4 S at 3.26 Å [KS₄ tetrahedron]. S has 8 K at 3.26 Å [SK₈ cube]. The shortest K–K distance is 3.76 Å.", "Formation energy: −1.130 eV per atom, from bcc K (space group Im-3m) and orthorhombic S₈ (space group Fddd).", "Magnetism: no moments survive from a start with parallel spins.", "Band gap (BEEF-vdW): 2.29 eV, indirect, from X to Γ. The least direct gap is 2.43 eV, at Γ."]}, "run_times": {"this_calculation": ["VASP, BEEF-vdW single point (3 atoms, 4×4×4 k-mesh, spin-polarised, light settings): 32 s on 16 vCPUs (AMD EPYC).", "The learned potential PET-OMat, finite-difference Hessian to precondition DFT's relaxation, 2 runs (3 atoms): 12 to 14 s each on 4 vCPUs (Intel Xeon).", "VASP, BEEF-vdW relaxation, 2 runs (3 atoms, 3 steps): 53 s (6×6×6 k-mesh) and 58 s (4×4×4 k-mesh) on 16 vCPUs.", "VASP, BEEF-vdW single point with band energies (3 atoms, 5×5×5 k-mesh, bands at 34 k-points): 36 s on 16 vCPUs (AMD EPYC).", "Together these used 49 vCPU-minutes."]}}